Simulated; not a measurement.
{"formula": "V2MoAl", "space_group": "P4_2/mmc", "property": "relaxed structure and formation energy", "method": {"name": "r²SCAN", "program": "dft", "known_error": "On magnetic metals in our tests, it missed measured formation enthalpies by 0.08 eV per atom and volumes by 2% on average. Its competing phases and elements may have used any of our builds. Put on one zero, their energies agreed within 0.13 meV per atom in nine of ten, but about one magnetic run in fifty ended in another state."}, "notes": ["A learned potential took the relaxation's first steps, and DFT finished it. No distortion of lower symmetry was looked for, except any that an order of spins or orbitals brings, so the crystal may be unstable against one.", "The hull is built from a list of measured and predicted phases of these elements, in the same method. Most of those were relaxed by a learned potential and then loosely by DFT, which in a few left the potential's cell as it was.", "In our tests the cohesive energies of 22 transition metals missed by 0.4 eV per atom on average, and a compound carries its elements' errors in proportion.", "The states at the Fermi level are averaged over about 0.1 eV.", "The formation energy is relative to bcc V, bcc Mo and fcc Al."], "caution": "Some of these results are doubtful; see the notes after them.", "structure": {"cell": {"a": 4.818, "c": 4.894}, "sites": [["V", "4j", 0.249, 0, 0], ["Mo", "2f", 0.5, 0.5, 0.25], ["Al", "2c", 0, 0.5, 0]], "relaxed_in": "r²SCAN", "before_relaxation": {"source": "a calculated one from the Open Quantum Materials Database", "space_group": "P4_2/mmc", "cell": {"a": 4.782, "c": 5.017}, "sites": [["V", "4j", 0.2609, 0, 0], ["Mo", "2f", 0.5, 0.5, 0.25], ["Al", "2c", 0, 0.5, 0]]}}, "values": {"formation_energy_eV_per_atom": -0.203, "energy_above_hull_meV_per_atom": 73, "cohesive_energy_eV_per_atom": 4.84, "band_gap_eV": 0.0, "states_at_fermi_level_per_eV_per_atom": 0.86, "unenhanced_sommerfeld_coefficient_mJ_per_K2_per_mol_of_atoms": 2.02, "density_g_per_cm3": 6.57, "volume_Å3_per_atom": 14.2, "magnetic_order": "ferromagnetic", "kind_of_order_is_decided_in_this_method": true, "net_moment_μB_per_formula_unit": 0.9, "dimensions_of_bonding": 3, "is_polar": false, "nearest_neighbours_Å": {"V–V": 2.4, "Mo–Mo": 2.45, "V–Al": 2.69}, "neighbours": {"V": "6 V (1 at 2.40, 1 at 2.42 and 4 at 2.98 Å), 4 Al (2 at 2.69 and 2 at 2.73 Å) and 4 Mo at 2.96 Å", "Mo": "2 Mo at 2.45 Å (180° apart), 4 Al at 2.70 Å and 8 V at 2.96 Å", "Al": "8 V (4 at 2.69 and 4 at 2.73 Å) and 4 Mo at 2.70 Å [icosahedron]"}, "lowest_mixture_of_other_formulas": [{"formula": "V3Al", "space_group": "Fm-3m", "share_of_atoms": 0.6, "formation_energy_eV_per_atom": -0.278, "structure_is_from": "our own calculations"}, {"formula": "VMo5Al2", "space_group": "P-4m2", "share_of_atoms": 0.4, "formation_energy_eV_per_atom": -0.274, "structure_is_from": "OQMD"}], "energy_above_that_mixture_meV_per_atom": 73}, "notes_on_the_results": {"notes": ["Another structure of this formula, one from OQMD in space group Ama2, lies 28 meV per atom below the crystal. That structure has a formation energy of −0.231 eV per atom and 14.2 Å³ per atom, and is listed with 8 atoms in its primitive cell. On its own mesh of k-points, that structure's gap is zero in r²SCAN.", "DFT often gives a metal weak moments that the real one lacks, so this one's may not be real."]}, "run_times": {"relaxation_and_ground_state": ["The learned potential PET-OMat, first guess at the structure, which DFT may not use (8 atoms): 6 s on 4 vCPUs (AMD EPYC).", "r²SCAN single point, 10 runs: from 10 s (8 atoms, 5×5×5 k-mesh, spin-polarised) to 78 s (16 atoms, 144 k-points, spin-polarised, light settings) on 4 vCPUs (Intel Xeon), summing to 5.8 min.", "r²SCAN single point (16 atoms, 384 k-points, spin-polarised): 30 s on 16 vCPUs (Intel Xeon).", "r²SCAN relaxation, 2 runs (spin-polarised): 9 s (8 atoms, 320 k-points, 6 steps) and 28 s (16 atoms, 192 k-points, 5 steps) on 16 vCPUs (Intel Xeon).", "r²SCAN single point, 4 runs (spin-polarised, light settings): from 76 s (16 atoms, 144 k-points) to 2.1 min (8 atoms, 250 k-points) on 4 vCPUs (Intel Xeon), summing to 6.1 min.", "r²SCAN single point (16 atoms, 144 k-points, spin-polarised, light settings): 22 s on 16 vCPUs (Intel Xeon).", "r²SCAN single point with band energies (8 atoms, 768 k-points, bands at 193 k-points, spin-polarised): 12 s on 16 vCPUs (Intel Xeon).", "Together these used 75 vCPU-minutes."]}}